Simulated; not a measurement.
{"formula": "Mg2Rh3O8", "space_group": "C2/m", "property": "electric field gradients and quadrupole couplings", "method": {"name": "r²SCAN", "program": "dft", "known_error": "In our tests on 74 crystals, none a known magnet or with a U, 83 quadrupole couplings lay typically 10% from the measured ones, but small ones can be far off, and in four salts with nearly degenerate d orbitals Fe's Mössbauer splittings were mostly 1.6 to 3 times too large."}, "notes": ["The gradients are for atoms at rest. Vzz is the tensor's principal value of largest size. A coupling is the size of eQVzz/h, for the isotope's tabulated quadrupole moment Q (Stone, IAEA, INDC(NDS)-0833, 2021). A site's number counts its element's sites in the structure's order.", "The gradients are those of the magnetic state, whose order, uneven filling of the orbitals or slight distortion can give a site a gradient or an asymmetry that the structure's symmetry forbids. Where it makes a site's atoms differ, the largest is given. An NQR line leaves out the hyperfine field of that order, which would split it.", "The remaining notes are on the crystal's structure and ground state.", "Without a U, r²SCAN can turn an insulating oxide or halide with moments into a metal.", "r²SCAN can give a metal moments that are too large, or that the real one lacks, and can choose the wrong order."], "caution": "The crystal's structure or ground state is in some doubt; see the notes after the results.", "structure": {"cell": {"a": 9.676, "b": 5.94, "c": 5.183, "beta": 100.89}, "sites": [["Mg", "4i", 0.2902, 0, 0.9195], ["Rh", "2a", 0, 0, 0], ["Rh", "4h", 0, 0.2563, 0.5], ["O", "4i", 0.1016, 0, 0.3723], ["O", "4i", 0.3943, 0, 0.6202], ["O", "8j", 0.121, 0.2298, 0.8602]], "relaxed_in": "r²SCAN", "starting_structure": "a calculated one from the Alexandria database"}, "values": {"sites": {"Mg": {"Vzz_1e21_V_per_m2": 1.02, "asymmetry": 0.74, "Vzz_axis": "along c", "isotope": "25Mg", "quadrupole_coupling_size_MHz": 4.91, "highest_NQR_line_MHz": 1.36}, "Rh1": {"Vzz_1e21_V_per_m2": 5.68, "asymmetry": 0.72}, "Rh2": {"Vzz_1e21_V_per_m2": 8.06, "asymmetry": 0.19}, "O1": {"Vzz_1e21_V_per_m2": -2.79, "asymmetry": 0.21, "isotope": "17O", "quadrupole_coupling_size_MHz": 1.73, "highest_NQR_line_MHz": 0.513}, "O2": {"Vzz_1e21_V_per_m2": 3.35, "asymmetry": 0.73, "isotope": "17O", "quadrupole_coupling_size_MHz": 2.07, "highest_NQR_line_MHz": 0.573}, "O3": {"Vzz_1e21_V_per_m2": -7.83, "asymmetry": 0.44, "isotope": "17O", "quadrupole_coupling_size_MHz": 4.85, "highest_NQR_line_MHz": 1.4}}}, "ground_state": {"method": "r²SCAN", "program": "dft", "energy_above_hull_meV_per_atom": 106, "magnetic_order": "antiferromagnetic", "kind_of_order_is_decided_in_this_method": false}, "notes_on_the_results": {"notes": ["At Rh1, Rh2, O1, O2 and O3, a coarser mesh of k-points may change the gradient by up to a quarter, or by 0.04 × 10²¹ V/m² where it is small.", "The remaining notes are on the crystal's structure and ground state.", "Another structure of this formula, one built by analogy in space group P6_3mc, lies 36 meV per atom below the crystal.", "The magnetic order is undecided, since the lowest states are too close to rank with confidence.", "The ground state leaves out spin–orbit coupling, which is strong on Rh, and can change or remove the moments, and with them the order and any gap."]}, "run_times": {"this_property": ["r²SCAN single point with electric field gradients, 2 runs (26 atoms, spin-polarised): 46 s (192 k-points) and 80 s (360 k-points) on 16 vCPUs (AMD EPYC)."]}}